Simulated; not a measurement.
{"formula": "Tl6TaVS8", "space_group": "P-43m", "property": "refractive index and optical absorption", "method": {"name": "r²SCAN+rVV10 by independent particles, moved to HSE06's gap, without excitons, local fields, phonons or spin–orbit coupling", "program": "dft", "known_error": "In our tests on 54 crystals with direct gaps over 1.2 eV, it missed the refractive index measured below the gap by 3% on average, while Abbe numbers were about a quarter too high, and absorption near the edge was often only half the measured."}, "notes": ["If p, d or f levels of Tl form a band edge, spin–orbit coupling mixes them, which can brighten a weak or forbidden transition, though not one that parity forbids.", "The onsets share the error of HSE06's gap. We have no test on such crystals, and in our tests on other compounds of early transition metals HSE06 was usually wider than the measured gap, mostly an edge of absorption, by 0.4 to 1.0 eV.", "The remaining notes are on the crystal's structure and ground state.", "The gap in r²SCAN+rVV10 is typically 20 to 30% too narrow, by our tests."], "values": {"refractive_index_at_long_wavelengths": 2.67, "electronic_permittivity": 7.11, "refractive_index_at_589_nm": 2.92, "abbe_number": 7.1, "onset_of_direct_absorption_at_1_per_μm_eV": 2.77, "onset_above_band_gap_eV": 0.0, "onset_of_direct_absorption_at_10_per_μm_eV": 3.12, "direct_absorption_at_589_nm_per_μm": 0, "efficiency_of_an_ideal_solar_cell_0.5_μm_thick_by_direct_absorption_percent": 7.4}, "structure": {"cell": {"a": 7.579}, "sites": [["Tl", "3c", 0, 0.5, 0.5], ["Tl", "3d", 0.5, 0, 0], ["Ta", "1a", 0, 0, 0], ["V", "1b", 0.5, 0.5, 0.5], ["S", "4e", 0.1733, 0.1733, 0.1733], ["S", "4e", 0.6643, 0.6643, 0.6643]], "relaxed_in": "r²SCAN+rVV10", "starting_structure": "a calculated one from the Materials Project"}, "ground_state": {"method": "r²SCAN+rVV10", "program": "dft", "energy_above_hull_meV_per_atom": 2, "magnetic_order": "none"}, "notes_on_the_results": {"notes": ["Every transition is moved up by 0.63 eV, which makes the least direct gap 2.77 eV, as in HSE06. That is also its band gap. The calculated cell is nearly 2 copies of a smaller one, whose bands it folds together, so the least direct gap here may be an indirect gap of that smaller cell.", "The transition across r²SCAN+rVV10's least direct gap, at M in this cell's folded zone, is weak: its Kane energy 2|p|²/m is 0.64 eV, as a mean over polarisations. That is summed over the 2 transitions within about 0.03 eV of the lowest. The first transition at that point whose mean Kane energy is 1 eV or more lies 0.69 eV higher.", "Up to 10 eV, the mean ε₂, smoothed by 0.1 eV, has peaks of 11 at 4.1 eV, 10 at 5.2 eV and 8.9 at 6.5 eV.", "Sunlight (AM1.5G) offers 3.3 mA/cm² above the band gap of 2.77 eV, of which a film 500 nm thick on a mirror, with no reflection at its front, absorbs 3.3. With only the radiative loss of a perfect absorber with that gap, a film's efficiency would be 7.4%.", "Spin–orbit coupling, which is left out, narrows the band gap by 0.17 eV, and may move the onsets by as much. The Abbe number would be lower, with the edge so near to blue light."]}, "run_times": {"this_property": ["HSE06 single point with band energies (16 atoms, 3×3×3 k-mesh, bands at 3 k-points): 38 s on 16 vCPUs (Intel Xeon).", "r²SCAN+rVV10 single point with independent-particle optics (16 atoms, 54 k-points, 164 bands, k·p interpolation between the k-points): 1.9 min on 4 vCPUs (Intel Xeon).", "r²SCAN+rVV10 single point with independent-particle optics (16 atoms, 54 k-points, 1 k-point for the optics, 39 empty bands): 78 s on 4 vCPUs (Intel Xeon).", "Together these used 23 vCPU-minutes."]}}